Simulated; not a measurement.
{"material": "amorphous Si₉₀H₁₀ at 2.313 g/cm³", "nominal_atomic_percent": {"H": 10.0, "Si": 90.0}, "how_its_cells_were_made": "Learned potentials (NEPs) cooled 6 melts of about 107 atoms (starting temperature 1900 to 2300 K) at 4.2 to 290 K/ps, at the stated density. Of several coolings of each, the amorphous one of lowest energy was annealed by the learned potential PET-MAD. The amorphous ones were 6 from NEP89. VASP, in r²SCAN+rVV10 without spin, then relaxed each glass's atoms at 0 K. Springs hindered gas molecules from forming while it was hot. The density is an input. So fast a quench leaves far more dangling bonds than a real film has, and the composition may really crystallise or unmix.", "cells": 6, "density": {"method": "It's an input.", "g_per_cm3": 2.31}, "pressure": {"method": "The static pressure at that density, in r²SCAN+rVV10 by our DFT code.", "known_error": "It was within 1.5 GPa of VASP's in 19 films. It depends on the quench, and isn't a prediction of a deposited film's stress.", "gpa": 2.7}, "thermal_conductivity": {"method": "Calculated by the harmonic theory of Allen and Feldman, in r²SCAN+rVV10 without spin, by our plane-wave PAW DFT code. That relaxed each cell's atoms again at its volume, to 0.003 eV/Å, and found its force constants by perturbation theory, at 500 eV and the k-point (¼, ¼, ¼). They were interpolated to 4×4×4 wavevectors, with the long-ranged forces of the Born charges. Those forces are left out in cells 1, 2, 3 and 4, where the filled and empty levels at that k-point, which may be a defect's, lie within 0.5 eV, and the levels there are smeared by 0.05 eV. A mode's diffusivity sums its couplings to the others by the heat flux, and we gave that sum's delta function a Gaussian's standard deviation of 1.1 to 1.2 meV, which is four spacings of the lower half of the modes. The modes have Bose–Einstein statistics, and the structure is frozen at every temperature. Anharmonicity, the long free paths of sound waves, any electrons' heat and a film's interfaces are left out.", "known_error": "It failed its check, and can read far too low. For 17 films of silicon nitride, silicon and carbon at room temperature, it gave a median 0.7 of the measured value, and 0.4 to 1.0 for eight in ten. It told them apart no better than one constant does. Hydrogenated silicon came out at a third of the measured value, and a bulk diamond-like carbon at under a tenth. Three carbon films read 0.8 to 1.5 at room temperature, and 0.4 to 0.9 at 100 K.", "numerical_tests": "In tests on ten networks' cells, more k-points moved the value at 300 K by 1% or less, and the Born charges' forces by up to 3%. Twice the atoms raised silicon's by 11%. VASP's force constants, with our own sum, agreed within about 1% in one cell.", "cautions": ["Some of these results are doubtful; see the notes after them."], "at_300_k_w_per_m_k": 0.7, "its_standard_error_over_the_cells": 0.02, "by_cell_at_300_k_w_per_m_k": {"1": 0.723, "2": 0.753, "3": 0.636, "4": 0.685, "5": 0.722, "6": 0.684}, "thermal_diffusivity_at_300_k_mm2_per_s": 0.404, "by_temperature_w_per_m_k": {"100 K": 0.426, "150 K": 0.554, "200 K": 0.628, "250 K": 0.673, "300 K": 0.7, "400 K": 0.731, "500 K": 0.747, "600 K": 0.756}, "notes_on_the_results": {"cautions": ["In cell 2, some interpolated modes away from Γ are imaginary, and are left out.", "In cells 2 and 4, halving or doubling the Gaussian changes the value at 300 K by 11 to 15%.", "In every cell, halving or doubling the Gaussian changes the value at 100 K by 12 to 23%."]}}, "minimum_thermal_conductivity": {"method": "Cahill and Pohl's formula, for comparison, with the speeds of sound from Voigt's averages of VASP's r²SCAN+rVV10 elastic constants. For those a learned potential proposed how the ions follow a strain.", "known_error": "For 17 films, the value at 300 K was a median 0.75 of the measured one, and 0.55 to 1.5 for eight in ten. It told them apart no better than one constant does.", "longitudinal_and_transverse_speeds_km_per_s": [7.49, 4.24], "at_300_k_w_per_m_k": 1.1, "at_high_temperature_w_per_m_k": 1.3}, "thermodynamics": {"method": "Our harmonic sums over the same r²SCAN+rVV10 modes of our DFT code, at constant volume.", "known_error": "They weren't checked against measurements. They leave out anharmonicity, expansion, the glass transition and the configurational entropy.", "heat_capacity_j_per_g_k": {"100 K": 0.3, "150 K": 0.466, "200 K": 0.594, "250 K": 0.685, "300 K": 0.749, "400 K": 0.826, "500 K": 0.869, "600 K": 0.895}, "vibrational_entropy_at_300_k_j_per_k_and_mole_of_atoms": 19.3, "zero_point_energy_mev_per_atom": 73.4}, "vibrations": {"method": "Our sums over the same harmonic r²SCAN+rVV10 modes and Allen–Feldman diffusivities of our DFT code, with the cells pooled. A participation ratio is 1 where all atoms share a mode's energy equally.", "known_error": "They weren't checked against measurements. In four cells of various glasses, VASP's wavenumbers agreed within about 5 cm⁻¹ (root mean square). So small a cell describes the lowest band poorly, and overstates a localised mode's participation ratio.", "columns": ["per cent of the modes", "their mean diffusivity in mm²/s", "per cent of the conductivity at 300 K", "their mean participation ratio at Γ", "per cent of the infrared intensity at Γ, by the Born charges of cells 5 and 6"], "by_wavenumber_per_cm": {"0 to 100": [4.8, 1.294, 19.8, 0.47, 1.8], "100 to 200": [26.8, 0.529, 44.1, 0.53, 5.1], "200 to 300": [9.2, 0.612, 16.2, 0.43, 4.7], "300 to 400": [14.5, 0.317, 11.9, 0.42, 8.0], "400 to 500": [24.2, 0.127, 6.9, 0.36, 7.3], "500 to 600": [13.0, 0.043, 1.1, 0.16, 14.5], "600 to 700": [3.4, 0.007, 0.0, 0.02, 32.9], "700 to 800": [0.8, 0.001, 0.0, 0.02, 4.4], "800 to 900": [0.1, 0.0, 0.0, 0.02, 1.4], "1300 to 1400": [0.1, 0.0, 0.0, 0.01, 0.0], "1900 to 2000": [0.1, 0.0, 0.0, 0.01, 0.0], "2000 to 2100": [0.7, 0.001, 0.0, 0.01, 3.5], "2100 to 2200": [2.3, 0.002, 0.0, 0.01, 14.7], "2200 to 2300": [0.2, 0.001, 0.0, 0.01, 1.6]}}, "run_times": ["r²SCAN+rVV10 relaxation, perturbation theory and Allen–Feldman sums in our DFT code, 4 runs (105 to 111 atoms): 1,473 to 1,990 s each on 16 vCPUs (AMD EPYC).", "r²SCAN+rVV10 relaxation, perturbation theory with a field and Allen–Feldman sums in our DFT code, 2 runs (105 to 111 atoms): 1,477 to 2,033 s each on 16 vCPUs (AMD EPYC)."]}